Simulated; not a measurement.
{"formula": "Sm2CoScO6", "space_group": "P2_1/c", "property": "self-trapping of a carrier as a small polaron", "of": {"carrier": "electron"}, "method": {"name": "r²SCAN supercell at one k-point, searched from several distortions in PBEsol, with the carrier's self-interaction avoided by taking its energy from an orbital of the distorted, neutral cell and its forces from a run with a twentieth of it, and corrected for the cell's size", "program": "VASP 6.6.1, with our DFT code for the permittivities, and pydefect 0.10.1 for the correction", "known_error": "In 34 cases in oxides and halides, of which only three were free holes, it agreed with measurement on whether a carrier traps itself."}, "notes": ["The supercell has 80 atoms, and its images lie 10.8 Å apart. In that cell, at one mean-value k-point, away from Γ, VASP relaxed one starting distortion with PBEsol, and then with r²SCAN the lowest that stayed localised. In r²SCAN, at that k-point, the undistorted cell's lowest empty orbital is 69% on Co, 15% on O and 13% on Sc, counting only what lies within spheres about the atoms, which would miss much of it if it is s-like. The electron's level is the energy of the lowest empty orbital of the distorted, neutral cell.", "The remaining notes are on the crystal's structure and ground state.", "Sm is calculated as trivalent, with its 4f electrons held in the core, so their moment and levels are left out. Its PAW file is pslibrary's, regenerated with an added f projector that was set by agreement with VASP.", "Sm's empty 4f level may really lie below the conduction band, and narrow the gap.", "The gap in r²SCAN is usually too narrow, unless a real 4f level lies inside it."], "caution": "Some of these results are doubtful; see the notes after them.", "values": {"trapping_energy_eV": null}, "structure": {"cell": {"a": 5.378, "b": 5.567, "c": 9.348, "beta": 124.58}, "sites": [["Sm", "4e", 0.2346, 0.0569, 0.7495], ["Co", "2a", 0, 0, 0], ["Sc", "2d", 0.5, 0, 0.5], ["O", "4e", 0.143, 0.2135, 0.4504], ["O", "4e", 0.2396, 0.6965, 0.4523], ["O", "4e", 0.3322, 0.0264, 0.2398]], "relaxed_in": "r²SCAN", "starting_structure": "a calculated one from the Alexandria database"}, "ground_state": {"method": "r²SCAN", "program": "our DFT code", "energy_above_hull_meV_per_atom": 9, "magnetic_order_without_4f_moments": "none"}, "notes_on_the_results": {"notes": ["Self-trapping energy: not settled, since an electron can make low-spin Co high-spin, which this method can't follow. In LiCoO₂, it binds one by only 0.3 eV, where HSE06 gives 1.35 (Hoang and Johannes, 2014).", "In the lowest state whose relaxation finished in r²SCAN, the electron traps itself and gains 0.59 eV over a free one at the conduction-band bottom, and its level lies 1.47 eV below that edge. These numbers, and the structure below, are only for information and may be wrong.", "71% of its orbital is on one Co, with 15% in all on two O nearby. The Co's 6 bonds to O, of 1.93 Å, lengthen by between 0.03 and 0.16 Å.", "These energies already include pydefect's correction for the cell's small size, mostly for the ions' polarisation beyond it. It lowers the electron's energy by 0.26 eV and deepens its level by 0.52 eV, but those parts depend on the supercell. The correction uses a high-frequency permittivity of 5.2 to 5.4 by axis, and a static permittivity of 17.7 to 19.8 by axis."]}, "run_times": {"this_property": ["Our DFT code, r²SCAN single point (20 atoms, 36 k-points): 12 s on 4 vCPUs (Intel Xeon).", "Our DFT code, r²SCAN DFPT Γ-point phonons, permittivity and Born charges with their ground state (20 atoms, 72 k-points, 288-point k-mesh for the field's response in a reduced basis): 17 min on 16 vCPUs (Intel Xeon).", "pydefect, finite-size charge corrections, 2 runs: 3 to 4 s each on 4 vCPUs (AMD EPYC)."]}}